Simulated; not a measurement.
{"formula": "Pd2CrO6", "space_group": "P-1", "property": "phonon spectrum", "method": {"name": "harmonic phonons by finite displacements in r²SCAN+rVV10", "program": "The DFT code for the forces and phonopy 4.13 for the interpolation, with our own scripts for the force constants and sums", "known_error": "In our tests of r²SCAN on magnetic insulators, mostly with a U, the highest optical frequency at Γ, without any longitudinal shift, was typically 1% from the measured one and at worst 35% (17 crystals), and the entropy, which lacks the spins' part, up to 22% too low (4)."}, "notes": ["The force constants are from frozen waves at 12 distinct wavevectors, on a superlattice that is at least 11 Å across. The softest waves were calculated again with more k-points.", "The band gap in r²SCAN+rVV10 is too small for Born charges, so the LO–TO splitting is left out near Γ, and the top of each band of modes may be too low. So may the highest frequency, and any gap between the bands may be too wide or not be real.", "The sums over the modes are given whether or not the crystal survives to each temperature, and leave out anharmonicity, thermal expansion and the spins' part.", "An instability between the calculated wavevectors could be missed, as could a weak one to a uniform strain.", "The Debye temperature is that of a Debye spectrum with the same mean frequency, and can lie far from the usual one, which rests on the sound waves.", "The dispersion's lines are in the reciprocal axes of the conventional cell, and run from Γ up to the wave that doubles the primitive cell. A point with * is interpolated, which is least sure for the lowest branches, and can make a real mode imaginary. Without the LO–TO splitting, its longitudinal modes may be too low at ζ = 0, and any interpolated point is less sure.", "Wavevectors q are in the reciprocal axes of the conventional cell.", "The remaining notes are on the crystal's structure and ground state.", "The crystal's structure is within 0.1 Å of space group C2/m.", "Without a U, the gap in r²SCAN+rVV10 of a compound with moments on an open d shell can be several times too narrow.", "r²SCAN+rVV10 can choose the wrong magnetic order, or give one to a crystal that really has none."], "caution": "Some of these results are doubtful; see the notes after them.", "structure": {"cell": {"a": 2.981, "b": 5.527, "c": 6.3, "alpha": 95.58, "beta": 103.65, "gamma": 90.69}, "sites": [["Pd", "2i", 0.3386, 0.669, 0.6703], ["Cr", "1a", 0, 0, 0], ["O", "2i", 0.1475, 0.0892, 0.3124], ["O", "2i", 0.1744, 0.5736, 0.3447], ["O", "2i", 0.5022, 0.778, 0.9926]], "relaxed_in": "r²SCAN+rVV10", "starting_structure": "a calculated one from the Alexandria database"}, "values": {"has_imaginary_modes": false, "highest_frequency_cm-1": 619, "optical_frequencies_at_gamma_cm-1": [129, 132, 173, 181, 269, 272, 385, 397, 428, 478, 492, 493, 517, 518, 524, 528, 533, 537, 540, 544, 573, 578, 597, 603], "frequencies_at_zone_boundary_cm-1": {"q = (0, 1/2, 1/2)": [37, 40, 75, 134, 138, 171, 176, 270, 282, 380, 395, 425, 459, 496, 496, 511, 515, 517, 528, 528, 530, 538, 544, 570, 596, 609, 619], "q = (0, 0, 1/2)": [59, 60, 91, 105, 142, 166, 179, 207, 287, 393, 394, 416, 443, 504, 517, 521, 525, 529, 532, 541, 541, 544, 547, 576, 588, 588, 599], "q = (0, 1/2, 0)": [61, 63, 88, 105, 144, 169, 185, 206, 303, 392, 407, 428, 451, 503, 509, 525, 526, 527, 528, 531, 532, 537, 541, 572, 588, 604, 608], "q = (1/2, 0, 0)": [62, 167, 173, 230, 231, 254, 296, 315, 327, 348, 406, 423, 462, 463, 480, 498, 501, 509, 511, 534, 536, 541, 565, 572, 579, 580, 590], "q = (1/2, 1/2, 1/2)": [69, 162, 179, 230, 233, 255, 292, 313, 325, 351, 420, 420, 472, 472, 480, 494, 495, 517, 517, 530, 540, 541, 558, 565, 571, 575, 581], "q = (1/2, 0, 1/2)": [75, 164, 168, 233, 244, 252, 280, 298, 338, 357, 394, 414, 465, 471, 484, 495, 496, 507, 521, 531, 533, 537, 566, 570, 580, 582, 590], "q = (1/2, 1/2, 0)": [83, 163, 168, 231, 242, 252, 279, 292, 338, 354, 409, 414, 476, 479, 487, 490, 490, 510, 526, 531, 538, 542, 559, 565, 572, 572, 580]}, "dispersion_cm-1": {"(ζ, 0, 0)": {"ζ = 0": [0, 0, 0, 129, 132, 173, 181, 269, 272, 385, 397, 427, 478, 492, 493, 517, 518, 524, 528, 533, 537, 540, 544, 573, 578, 597, 603], "ζ = 1/4": [49, 114, 132, 136, 192, 199, 260, 274, 294, 339, 376, 449, 452, 485, 485, 507, 515, 528, 530, 536, 546, 554, 557, 559, 561, 590, 610], "ζ = 1/2": [62, 167, 173, 230, 231, 254, 296, 315, 327, 348, 406, 423, 462, 463, 480, 498, 501, 509, 511, 534, 536, 541, 565, 572, 579, 580, 590]}, "(0, ζ, 0)": {"ζ = 0": [0, 0, 0, 129, 132, 173, 181, 269, 272, 385, 397, 427, 478, 492, 493, 517, 518, 524, 528, 533, 537, 540, 544, 573, 578, 597, 603], "ζ = 1/4*": [35, 47, 82, 89, 142, 171, 199, 222, 296, 388, 408, 421, 467, 497, 510, 515, 521, 524, 529, 532, 535, 538, 542, 572, 582, 598, 610], "ζ = 1/2": [61, 63, 88, 105, 144, 169, 185, 206, 303, 392, 407, 428, 451, 503, 509, 525, 526, 527, 528, 531, 532, 537, 541, 572, 588, 604, 608]}, "(0, 0, ζ)": {"ζ = 0": [0, 0, 0, 129, 132, 173, 181, 269, 272, 385, 397, 427, 478, 492, 493, 517, 518, 524, 528, 533, 537, 540, 544, 573, 578, 597, 603], "ζ = 1/4*": [29, 49, 79, 94, 141, 165, 200, 222, 289, 388, 394, 420, 459, 499, 512, 518, 522, 526, 528, 536, 540, 542, 547, 572, 583, 595, 599], "ζ = 1/2": [59, 60, 91, 105, 142, 166, 179, 207, 287, 393, 394, 416, 443, 504, 517, 521, 525, 529, 532, 541, 541, 544, 547, 576, 588, 588, 599]}}, "density_of_states": {"bin_width_cm-1": 40, "percent_of_modes": [0, 4, 3, 5, 6, 5, 4, 5, 3, 4, 4, 8, 13, 20, 14, 2]}, "mean_frequency_cm-1": 402, "mean_frequency_by_element_cm-1": {"Pd": 264, "Cr": 262, "O": 472}, "debye_temperature_of_the_mean_frequency_K": 772, "widest_gap_cm-1": 0, "zero_point_energy_meV_per_atom": 74.8, "vibrational_free_energy_meV_per_atom": {"50 K": 75, "100 K": 73, "200 K": 67, "298 K": 53, "600 K": -21, "1000 K": -175}, "vibrational_entropy_J_per_K_mol_atoms": {"50 K": 1.1, "100 K": 3.5, "200 K": 9.8, "298 K": 16.0, "600 K": 30.6, "1000 K": 42.6}, "isochoric_heat_capacity_J_per_K_mol_atoms": {"50 K": 2.1, "100 K": 5.5, "200 K": 13.2, "298 K": 18.0, "600 K": 22.8, "1000 K": 24.1}, "isochoric_specific_heat_at_298_K_J_per_g_K": 0.448, "mean_on_site_force_constant_N_per_m": {"Pd": 597, "Cr": 280, "O": 224}, "rms_displacement_along_one_axis_at_298_K_Å": {"Pd": 0.069, "Cr": 0.096, "O": 0.085}, "rms_displacement_along_one_axis_at_0_K_Å": {"Pd": 0.031, "Cr": 0.045, "O": 0.053}, "rms_displacement_by_axis_at_298_K_Å": {"Pd": {"a": 0.054, "b": 0.081, "c": 0.073}, "Cr": {"a": 0.064, "b": 0.115, "c": 0.106}, "O": {"a": 0.076, "b": 0.092, "c": 0.088}}}, "ground_state": {"method": "r²SCAN+rVV10", "program": "dft", "energy_above_hull_meV_per_atom": 127, "magnetic_order": "ferromagnetic", "kind_of_order_is_decided_in_this_method": false}, "notes_on_the_results": {"notes": ["With so small a gap the electrons are smeared by 0.15 eV, as a metal's are, which can put some of them across it.", "The zone's boundary is listed only where a wave doubles the cell. The softest mode there has 59% of its kinetic energy on Pd, 26% on O and 15% on Cr, and moves the atoms mostly along a.", "The spectrum has no gap wider than 6 cm⁻¹.", "The displacements are rough, since they rest on long waves that slide layers, chains or molecules past one another.", "The forces are those of its calculated ferromagnetic order at 0 K.", "The remaining notes are on the crystal's structure and ground state.", "The magnetic order is undecided, since the lowest states are too close to rank with confidence.", "The gap depends on the order: in r²SCAN+rVV10 and on the same k-points, another state, with opposed spins and no net moment, has a gap that is 0.10 eV wider."]}, "run_times": {"this_property": ["r²SCAN+rVV10 single point, 208 runs (spin-polarised): from 29 s (9 atoms, 768 k-points) to 6.3 min (36 atoms, 192 k-points) on 16 vCPUs, summing to 7.0 h.", "phonopy, phonon spectrum and thermal properties from given force constants (9 atoms): 2 s on 4 vCPUs (Intel Xeon).", "phonopy, phonon density of states from given force constants (9 atoms): 2 s on 4 vCPUs (Intel Xeon).", "phonopy, phonon dispersion from given force constants (9 atoms): 1 s on 4 vCPUs (Intel Xeon).", "Together these used 112 vCPU-hours."]}}